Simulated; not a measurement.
{"material": "amorphous SiO₂/largely crystalline HfO₂ with an oxide layer of 50% Lu and 50% Nb", "family": "dipole layers between amorphous silica and largely crystalline hafnia", "design": {"dopant": "Nb", "codopant": "Lu", "share": 50}, "added_cations_1e14_per_cm2": {"Lu": 3.63, "Nb": 3.63}, "method": "Learned potentials made this structure. NEP89 quenched the two films, and PET-MAD relaxed them, and then, with every mass set to 25 u, melted the middle of the stack at 5000 K, held it at 3200 K for 4.5 ps, cooled it to 1400 K in 9 ps and then to 100 K, and relaxed it. r²SCAN at 500 eV (PAW, Γ point, dipole correction) then relaxed it for up to 12 steps, towards 0.12 eV/Å. Atoms tagged 0 stayed where the potentials put them, and those tagged 2 moved as one body. The undoped stacks' and crystalline oxides' values were calculated beforehand in the DFT code, with the same PAW files. A threshold shift is the vacuum step of a blank, which is the same stack with a layer of HfO₂, less this stack's.", "check_against_measurements": "This method missed its check: for six elements, differences between mean shifts were 0.32 V off, where 0.25 was allowed and predicting no change gives 0.44. That supports a large change's direction, and not its size. The other quantities are unchecked. No measured shift was compared for Lu. No measured shift was compared for Nb.", "limits": "There is no silicon channel, gate metal or fixed charge, and the layer was put at the interface by hand. The potentials have no explicit long-range electrostatics. PET-MAD's energies favour large dipoles more than r²SCAN's do, so it probably exaggerates differences between layers. The slab's free faces can set its gap. The melt's height is fixed by an assumed volume for each oxide, which the added thickness mostly repeats.", "note": "This is one small glass. Its step scatters from glass to glass by 0.6 to 1.2 V, depending on the layer, so only the mean of many is a prediction. A state's shares are as the DFT code divides it among the atoms, and another division would give other shares.", "zero_of_the_shifts": "The blank only adds HfO₂ to HfO₂, which should shift nothing, yet its vacuum step lies 0.26 ± 0.05 V from that of the stack with no layer, for an unknown cause. So the zero of these shifts is unsure by about that much, and those from the blank were mostly more negative than the measured ones.", "threshold_shift_of_all_cells_V": {"mean": 0.104, "standard_error": 0.074, "cells": 128, "mean_from_the_stack_with_no_layer": 0.369}, "r2SCAN": {"vacuum_step_hafnia_less_silica_eV": -0.542, "slab_gap_eV": 3.059, "highest_filled_state_shares": {"O": 0.95, "Si": 0.0, "Hf": 0.05, "Nb": 0.0, "Lu": 0.0}, "lowest_empty_state_shares": {"O": 0.31, "Si": 0.0, "Hf": 0.11, "Nb": 0.57, "Lu": 0.0}, "threshold_shift_V": -1.364, "largest_force_left_eV_per_angstrom": 1.011, "dopants": {"Lu": {"effective_coordination_number": 5.16, "oxygen_bond_angstrom": 2.177, "share_of_its_oxygens_on_Si": 0.6, "share_of_its_oxygens_on_Hf": 0.4}, "Nb": {"effective_coordination_number": 4.31, "oxygen_bond_angstrom": 1.903, "share_of_its_oxygens_on_Si": 0.16, "share_of_its_oxygens_on_Hf": 0.74}}, "Si_O_Si_bridges": 42, "oxygens_on_one_Si": 12, "O_O_bonds": 0}, "structure_from_the_learned_potentials": {"cell_angstrom": [10.5, 10.5, 29.0], "elements": "O O O O O Si O Si O O O O Si O Si O Si O Si O O O O Si O Si Si Si O Si O O O Si O Si Si O Si Si O O Si O O Si O Si O O O O O O O Si Si O O O O Si O O O O O O Si O O Si O Hf O O O O Hf Hf O O Hf O O Hf O O Hf O Hf O O O O O Hf O Hf O O O O O O O Hf O O O Hf Hf Hf O O Hf O Hf Hf O O O Hf Hf Hf O O O O O O Hf Hf Hf O O Hf O O O O O O Hf O Nb O O O O O O Nb Lu O O Lu Lu Nb Lu O Nb O O O O O O", "tags": "000101110101011001100000000101101110000000101101110011000101111110111101122221211211221121212222121122221221211221121212221111222112111211111212111111111111111111111111", "positions_angstrom": [[1.98, 3.914, 7.82], [7.871, 2.614, 7.938], [5.545, 5.747, 6.442], [4.708, 7.836, 10.018], [4.013, 0.08, 5.862], [0.033, 0.098, 11.336], [3.515, 4.868, 10.123], [8.301, 5.881, 10.964], [9.98, 6.447, 5.06], [2.758, 4.134, 15.218], [4.756, 4.007, 8.209], [7.852, 9.086, 12.692], [0.583, 4.335, 8.549], [6.734, 9.353, 10.166], [3.45, 8.387, 10.897], [0.914, 9.46, 8.799], [7.845, 2.907, 6.323], [9.681, 0.989, 12.412], [2.572, 0.768, 9.721], [8.814, 4.104, 5.801], [8.344, 1.584, 5.487], [6.611, 7.559, 8.119], [1.002, 4.284, 5.406], [5.262, 9.753, 6.478], [1.362, 9.98, 6.285], [8.335, 0.04, 6.01], [10.143, 5.045, 5.9], [8.703, 2.286, 12.186], [5.351, 8.254, 5.854], [5.61, 2.824, 12.512], [0.706, 9.205, 11.783], [2.798, 0.661, 8.113], [5.372, 4.014, 13.62], [8.017, 8.987, 11.063], [2.457, 9.015, 17.562], [9.176, 7.733, 5.698], [5.084, 4.227, 6.64], [10.095, 8.07, 6.995], [2.203, 3.553, 6.232], [0.196, 9.522, 7.35], [6.27, 3.27, 6.072], [4.989, 9.603, 8.065], [7.975, 9.023, 14.39], [9.394, 0.018, 7.265], [8.479, 2.331, 10.568], [4.299, 3.516, 9.742], [2.123, 1.965, 5.927], [2.255, 5.631, 10.696], [9.246, 9.897, 10.468], [5.432, 3.267, 10.934], [6.756, 10.362, 6.349], [8.835, 9.25, 5.081], [2.282, 7.277, 10.302], [3.526, 8.053, 12.437], [10.26, 2.956, 8.722], [2.582, 0.539, 6.514], [6.294, 7.138, 6.571], [3.216, 9.944, 10.455], [7.734, 7.048, 5.89], [0.458, 5.488, 14.33], [8.462, 4.774, 9.726], [9.727, 5.036, 13.378], [4.477, 1.687, 12.978], [8.548, 7.488, 10.455], [1.107, 1.002, 10.484], [10.331, 5.324, 7.503], [3.384, 2.185, 9.94], [0.886, 5.258, 9.844], [8.699, 3.185, 9.236], [9.316, 8.168, 14.717], [3.7, 4.014, 5.823], [5.767, 8.592, 9.086], [5.526, 4.564, 20.168], [1.863, 7.303, 22.412], [5.361, 0.62, 23.94], [0.113, 0.934, 22.114], [5.36, 3.428, 23.878], [1.958, 2.572, 20.269], [8.864, 2.053, 22.407], [3.654, 3.587, 19.65], [8.316, 5.276, 14.184], [1.861, 0.621, 23.935], [5.549, 5.924, 18.718], [4.369, 6.625, 14.787], [5.364, 8.681, 23.886], [5.364, 7.304, 22.417], [6.699, 8.043, 14.807], [3.519, 1.142, 18.159], [3.614, 9.969, 23.512], [0.97, 0.093, 19.381], [0.115, 9.971, 23.51], [1.472, 6.183, 16.836], [3.612, 0.935, 22.12], [8.863, 5.868, 23.937], [5.358, 5.867, 23.94], [7.117, 8.712, 21.935], [1.692, 0.307, 17.527], [0.113, 6.187, 22.118], [4.677, 4.02, 15.787], [5.518, 7.299, 20.244], [1.861, 5.867, 23.933], [3.612, 6.188, 22.117], [1.859, 3.428, 23.873], [7.112, 6.188, 22.125], [6.256, 5.187, 15.913], [3.606, 3.457, 21.923], [0.11, 4.717, 23.502], [5.664, 9.807, 17.144], [0.112, 8.708, 21.932], [8.874, 7.557, 20.312], [0.164, 2.866, 19.442], [3.609, 4.717, 23.504], [5.362, 2.053, 22.411], [8.823, 2.35, 20.244], [7.532, 4.689, 18.44], [7.114, 9.97, 23.516], [5.271, 2.134, 20.043], [1.862, 2.052, 22.404], [7.008, 8.606, 19.832], [1.866, 8.679, 23.881], [8.862, 3.429, 23.876], [0.108, 3.458, 21.919], [8.702, 0.382, 17.29], [2.398, 7.14, 18.435], [0.081, 8.952, 19.884], [0.11, 7.668, 18.276], [7.111, 3.462, 21.925], [7.113, 0.938, 22.126], [8.864, 8.68, 23.889], [7.058, 1.67, 18.066], [8.014, 10.317, 15.376], [7.111, 4.718, 23.509], [7.02, 3.176, 19.746], [5.0, 8.192, 15.932], [1.698, 7.732, 20.225], [8.868, 0.622, 23.937], [9.038, 6.272, 18.691], [4.257, 9.666, 14.798], [4.348, 7.144, 17.547], [10.163, 4.741, 19.172], [4.655, 3.99, 17.777], [3.622, 8.711, 21.93], [8.6, 9.742, 18.915], [8.864, 7.307, 22.418], [9.267, 6.303, 16.694], [0.081, 7.877, 16.11], [9.623, 5.872, 11.954], [2.262, 1.04, 15.521], [4.972, 1.994, 15.75], [10.409, 9.74, 16.711], [2.085, 5.418, 12.227], [7.154, 2.247, 12.741], [5.33, 0.677, 18.362], [8.252, 4.574, 16.184], [5.68, 10.093, 19.787], [1.658, 3.439, 17.822], [0.25, 8.016, 10.128], [6.317, 6.004, 13.748], [3.882, 0.943, 14.676], [2.489, 6.732, 13.765], [6.925, 5.854, 11.731], [1.193, 4.352, 16.265], [3.268, 5.532, 19.306], [10.13, 1.63, 17.813], [1.489, 8.118, 15.046], [7.154, 7.235, 18.318], [10.082, 3.539, 15.938], [9.561, 3.484, 12.842]]}, "structure_after_r2SCAN": {"cell_angstrom": [10.5, 10.5, 29.0], "elements": "O O O O O Si O Si O O O O Si O Si O Si O Si O O O O Si O Si Si Si O Si O O O Si O Si Si O Si Si O O Si O O Si O Si O O O O O O O Si Si O O O O Si O O O O O O Si O O Si O Hf O O O O Hf Hf O O Hf O O Hf O O Hf O Hf O O O O O Hf O Hf O O O O O O O Hf O O O Hf Hf Hf O O Hf O Hf Hf O O O Hf Hf Hf O O O O O O Hf Hf Hf O O Hf O O O O O O Hf O Nb O O O O O O Nb Lu O O Lu Lu Nb Lu O Nb O O O O O O", "tags": "000101110101011001100000000101101110000000101101110011000101111110111101122221211211221121212222121122221221211221121212221111222112111211111212111111111111111111111111", "positions_angstrom": [[1.98, 3.914, 7.82], [7.871, 2.614, 7.938], [5.545, 5.747, 6.442], [4.749, 7.829, 9.994], [4.013, 0.08, 5.862], [0.078, 0.115, 11.273], [3.598, 4.852, 10.139], [8.274, 5.987, 10.744], [9.98, 6.447, 5.06], [2.725, 4.105, 14.756], [4.756, 4.007, 8.209], [7.941, 8.998, 12.515], [0.583, 4.335, 8.549], [6.748, 9.429, 10.08], [3.509, 8.359, 10.903], [0.914, 9.46, 8.799], [7.845, 2.907, 6.323], [9.754, 1.023, 12.36], [2.645, 0.756, 9.729], [8.814, 4.104, 5.801], [8.344, 1.584, 5.487], [6.611, 7.559, 8.119], [1.002, 4.284, 5.406], [5.262, 9.753, 6.478], [1.362, 9.98, 6.285], [8.335, 0.04, 6.01], [10.143, 5.045, 5.9], [8.811, 2.314, 12.047], [5.351, 8.254, 5.854], [5.761, 2.876, 12.339], [0.733, 9.224, 11.729], [2.798, 0.661, 8.113], [5.428, 4.12, 13.353], [8.065, 9.026, 10.898], [2.944, 8.691, 16.757], [9.176, 7.733, 5.698], [5.084, 4.227, 6.64], [10.095, 8.07, 6.995], [2.203, 3.553, 6.232], [0.196, 9.522, 7.35], [6.27, 3.27, 6.072], [4.989, 9.603, 8.065], [7.984, 8.896, 14.188], [9.394, 0.018, 7.265], [8.447, 2.252, 10.467], [4.372, 3.503, 9.718], [2.123, 1.965, 5.927], [2.311, 5.621, 10.628], [9.29, 9.963, 10.388], [5.629, 3.291, 10.758], [6.756, 10.362, 6.349], [8.835, 9.25, 5.081], [2.34, 7.265, 10.273], [3.616, 7.884, 12.412], [10.26, 2.956, 8.722], [2.582, 0.539, 6.514], [6.294, 7.138, 6.571], [3.285, 9.936, 10.493], [7.734, 7.048, 5.89], [0.406, 5.598, 14.034], [8.465, 4.777, 9.631], [9.728, 5.076, 13.054], [4.66, 1.704, 12.662], [8.548, 7.557, 10.183], [1.184, 1.017, 10.464], [10.331, 5.324, 7.503], [3.477, 2.167, 9.934], [0.935, 5.271, 9.801], [8.697, 3.18, 9.203], [9.16, 7.84, 14.612], [3.7, 4.014, 5.823], [5.782, 8.608, 9.068], [5.873, 4.335, 19.62], [2.223, 7.006, 21.892], [5.72, 0.322, 23.42], [0.472, 0.636, 21.593], [5.719, 3.13, 23.357], [2.315, 2.274, 19.684], [9.224, 1.755, 21.887], [3.956, 3.476, 19.292], [8.328, 5.12, 13.886], [2.22, 0.323, 23.415], [6.052, 5.626, 18.094], [4.518, 6.401, 14.702], [5.724, 8.383, 23.366], [5.724, 7.007, 21.896], [6.602, 8.085, 14.542], [3.883, 0.703, 17.591], [3.974, 9.671, 22.991], [1.363, -0.27, 18.781], [0.474, 9.673, 22.989], [1.848, 6.161, 16.102], [3.972, 0.637, 21.599], [9.223, 5.57, 23.417], [5.718, 5.569, 23.419], [7.477, 8.415, 21.414], [2.015, -0.04, 16.928], [0.472, 5.889, 21.597], [4.649, 4.224, 15.424], [5.94, 6.982, 19.688], [2.221, 5.569, 23.413], [3.972, 5.89, 21.597], [2.219, 3.13, 23.352], [7.472, 5.89, 21.604], [6.441, 5.109, 15.78], [3.966, 3.159, 21.402], [0.47, 4.419, 22.982], [6.131, 9.338, 17.029], [0.472, 8.41, 21.411], [9.205, 7.291, 19.813], [0.468, 2.675, 19.016], [3.968, 4.42, 22.983], [5.721, 1.755, 21.89], [9.144, 2.004, 19.755], [7.884, 4.322, 17.938], [7.474, 9.673, 22.995], [5.6, 1.872, 19.561], [2.221, 1.754, 21.884], [7.333, 8.336, 19.293], [2.226, 8.381, 23.361], [9.221, 3.131, 23.356], [0.467, 3.161, 21.399], [9.043, 0.166, 16.901], [2.641, 6.767, 17.965], [0.38, 8.688, 19.383], [0.399, 7.357, 17.763], [7.47, 3.164, 21.404], [7.473, 0.64, 21.606], [9.224, 8.382, 23.369], [7.333, 1.404, 17.613], [8.213, 10.239, 15.05], [7.471, 4.42, 22.988], [7.373, 2.882, 19.288], [4.876, 8.208, 15.799], [2.034, 7.552, 19.683], [9.227, 0.324, 23.416], [9.393, 5.933, 18.252], [4.523, 9.865, 14.656], [4.586, 6.815, 17.322], [10.316, 4.514, 19.15], [4.698, 3.939, 17.382], [3.981, 8.413, 21.41], [8.955, 9.511, 18.507], [9.224, 7.009, 21.897], [9.902, 5.491, 16.315], [0.273, 7.599, 15.605], [9.601, 6.046, 11.736], [2.349, 1.06, 15.182], [5.092, 2.199, 15.338], [10.68, 9.478, 16.276], [2.052, 5.343, 12.128], [7.312, 2.385, 12.717], [5.652, 0.379, 18.081], [8.315, 4.119, 15.768], [6.002, 9.848, 19.538], [1.452, 3.52, 17.275], [0.289, 7.985, 10.123], [6.434, 6.089, 13.564], [4.016, 1.069, 14.38], [2.602, 6.471, 13.765], [6.906, 6.0, 11.511], [1.021, 4.246, 15.661], [3.063, 5.161, 19.007], [10.426, 1.428, 17.385], [1.461, 8.14, 14.44], [7.626, 6.934, 17.757], [10.117, 3.146, 15.153], [9.746, 3.585, 12.388]]}, "run_times": ["melt and quench of 2 cells with the learned potential PET-MAD, 64 runs (168 atoms): 2,389 to 7,216 s each on 4 vCPUs (AMD EPYC, Intel Xeon).", "r²SCAN relaxation, 128 runs (168 atoms): 129 to 948 s each on 16 vCPUs (AMD EPYC, Intel Xeon).", "HSE06 single point, 4 runs (168 atoms): 418 to 875 s each on 16 vCPUs (AMD EPYC, Intel Xeon)."]}